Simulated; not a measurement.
{"formula": "Na5PbO5", "space_group": "C2/m", "property": "magnetocrystalline anisotropy and orbital moments", "method": {"name": "r²SCAN with spin–orbit coupling, by second variation with a local stand-in for r²SCAN's exchange–correlation kernel in the spins' response", "program": "dft", "known_error": "On 20 ferromagnetic metals in our tests, given their measured structures and orders, it had the measured easy direction for 15 and the anisotropy constant within a factor of two for 10, but another order can reverse its sign."}, "notes": ["These values belong to the calculated collinear order, which may well not be the real one, and another order would have others.", "The finest k-mesh has 2,304 points, with 92 empty bands and a smearing of 0.1 eV.", "An element's sites are numbered as they come in the structure.", "The remaining notes are on the crystal's structure and ground state.", "r²SCAN can give a metal moments that are too large, or that the real one lacks, and can choose the wrong order."], "caution": "The crystal's structure or ground state is in some doubt; see the notes after the results.", "structure": {"cell": {"a": 10.779, "b": 4.591, "c": 6.513, "beta": 108.49}, "sites": [["Na", "2a", 0, 0, 0], ["Na", "4i", 0.3074, 0, 0.1778], ["Na", "4i", 0.3224, 0, 0.6428], ["Pb", "2c", 0, 0, 0.5], ["O", "2d", 0, 0.5, 0.5], ["O", "4i", 0.1406, 0, 0.3353], ["O", "4i", 0.1539, 0, 0.8129]], "relaxed_in": "r²SCAN", "starting_structure": "a calculated one from the Alexandria database"}, "values": {"anisotropy_constant_MJ_per_m3": null}, "ground_state": {"method": "r²SCAN", "program": "dft", "energy_above_hull_meV_per_atom": 70, "magnetic_order": "ferromagnetic"}, "notes_on_the_results": {"notes": ["None of the figures below is given as a value, since it is an oxide or a halide that comes out as a metal, which is often false and then spoils the anisotropy.", "Spin–orbit coupling is added to the collinear state by second variation. In r²SCAN the spin moments within atomic spheres are O1 0.10, O2 0.18, O3 0.26 μB. The net spin moment gives μ₀M = 0.08 T.", "The easiest direction comes out as [−0.36 0 1]. Spins along [0.79 0 1] cost 0.0076 meV per magnetic atom more, and along b, the hardest, 0.0280. The barrier between the first two is K = 0.0320 MJ/m³, to within about 0.0053 from the k-points and their smearing.", "Orbital moments within atomic spheres, in second variation, with the spins along [−0.36 0 1] and then along [0.79 0 1], and positive where parallel to the atom's spin: Pb 0.008 and 0.007; O1 −0.002 and −0.003 μB.", "The remaining notes are on the crystal's structure and ground state.", "The ground state's Fermi level lies about 0.3 eV below a gap of about 1.5 eV, with 1 hole between them for every 11 atoms. The crystal's carriers and moments are those of holes in its anions' p bands. A functional without exact exchange spreads such holes too far, and so can a hybrid on the same symmetric structure. A real crystal would probably trap them, on single anions or in bonds between two, and not be a magnetic metal."]}, "run_times": {"this_property": ["r²SCAN single point with force-theorem magnetic anisotropy, 2 runs (11 atoms, 288 k-points, spin-polarised): 29 s and 78 s (2,304-point k-mesh for the non-self-consistent bands) on 16 vCPUs (AMD EPYC).", "pymatgen, Ewald sums of magnetic dipoles: 1 s on 4 vCPUs (AMD EPYC).", "Together these used 29 vCPU-minutes."]}}